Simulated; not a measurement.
{"formula": "LaCdPO", "space_group": "R-3m", "property": "spin–orbit splittings at the band edges", "method": {"name": "r²SCAN with spin–orbit coupling", "program": "dft", "known_error": "In our tests on 11 semiconductors with no atom heavier than tellurium, r²SCAN's split-off energies were typically 5% under the measured ones (in Carrier and Wei, arXiv:cond-mat/0403409), while its gaps are usually too narrow, and its spin splittings have had only one test against measurement (Sakano et al., arXiv:1205.3005)."}, "notes": ["The bands, and so the gap, were made self-consistent with spin–orbit coupling, with no atom moved.", "The crystal has an inversion, which with time reversal keeps every level twofold, so no band's spins are split.", "Coordinates of k are in the reciprocal axes of the conventional cell.", "The remaining notes are on the crystal's structure and ground state.", "The gap in r²SCAN is typically 20 to 30% too narrow, by our tests."], "structure": {"cell": {"a": 4.193, "c": 32.19}, "sites": [["La", "6c", 0, 0, 0.1207], ["Cd", "6c", 0, 0, 0.3025], ["P", "6c", 0, 0, 0.3906], ["O", "6c", 0, 0, 0.1935]], "relaxed_in": "r²SCAN", "starting_structure": "a calculated one, made by putting other elements into a structure from the Materials Project or the Crystallography Open Database and relaxing it with the learned potential PET-OMat"}, "values": {"r²SCAN_gap_without_the_coupling_eV": 1.61, "r²SCAN_gap_with_the_coupling_eV": 1.59, "valence_top_at": "zone-boundary point k = (0, 0, 1.5)", "conduction_bottom_at": "Γ", "valence_spin_splitting_meV": 0, "valence_spin_splitting_coefficient_α_eV_Å": 0, "conduction_spin_splitting_meV": 0, "conduction_spin_splitting_coefficient_α_eV_Å": 0}, "ground_state": {"method": "r²SCAN", "program": "dft", "energy_above_hull_meV_per_atom": 0, "magnetic_order": "none"}, "notes_on_the_results": {"notes": ["Without the coupling, neither edge is a threefold level that lies clear of the other bands, so no split-off energy is given."]}, "run_times": {"this_property": ["r²SCAN+SOC single point with band energies (8 atoms, 64 k-points, with a search for the band edges over many further k-points): 11 s on 16 vCPUs (Intel Xeon)."]}}